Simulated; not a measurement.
{"step": "Hf(N(CH3)2)3(NH2)(Cp)* → Hf(N(CH3)2)3Cp(NH)* + H*", "abbreviations": {"Cp": "cyclopentadienyl, C5H5"}, "face": "HfN(100)", "about": "Part of a network of reactions for the thermal atomic layer deposition of HfN on itself. The slab was cut from the crystal at rev-vdW-DF2's lattice (a = 4.529 Å), and is 6.9 Å thick, with its lowest 50% of atoms held and Hf and N outermost. In rev-vdW-DF2 it had the lowest surface energy of 6 endings with the film's own formula, of 6 low-index faces that aren't polar, each in its smallest cell. In rev-vdW-DF2's tests of this slab with Cl, CO and an adatom, a finer k-mesh than the energies' moved an energy of adsorption by up to 0.02 eV (1.1%), a wider cell (where the site was the same) by 0.01 eV (0.6%), and more held layers by 0.07 eV (3.0%), where the percentages are of those energies' mean size. Its low work function can bring the program's warning of density in the vacuum, but 7.5 Å more vacuum moved the energies of NH₃, NH₂ and Br by at most 0.001 eV (0.1% of their binding). Vibrations are taken on a rigid slab, so by the reduced mass the stretch of a bond to one of its N, other than H's, can be a quarter or more too low.", "method": "Plane-wave PAW DFT in our DFT code. rev-vdW-DF2 made the structures and vibrations, from starts that learned potentials proposed, and r²SCAN+rVV10, optB88-vdW and RPBE are single points on those structures. optB88-vdW is close kin to rev-vdW-DF2, so their agreement shows little, and RPBE has no dispersion, so it binds large fragments too weakly. A star marks what is adsorbed. Each fragment is alone in its cell on a clean face, where a film that grows is crowded and rough. Energies are electronic, with no zero-point energy unless they say so. The slab is Hf60N60, with its lowest 60 atoms held, in a cell of 1.54 nm² by 25 Å, with a dipole correction. Its k-mesh is 2×2 shifted for structures and 3×3 shifted for energies, which are extrapolated from a Gaussian smearing of 0.2 eV. Each energy had a search for lower electronic states. rev-vdW-DF2's also tested for a magnet, and the other methods have spin only where it found one. Wavenumbers are with the slab held still, so by the reduced mass the stretch of a bond to one of its atoms is too low, by up to about half where that atom is much the lighter. Reactants and products are each at their lowest found, and apart, from runs that aren't among those timed here. Atoms count as bonded within 1.22 times the sum of their covalent radii plus 0.1 Å, and hollows of different stacking aren't told apart.", "search": "The learned potential PET-MAD began 18 scans and 40 guesses with the bonds half made, and refined the lowest, which it also tried at 24 other places. Another learned potential climbed from 32 copies of the lowest tops. DFT tried 2 of the lowest paths, and a lower one may exist. Moves between sites and conformers are taken to be faster than the step. One calculator jumped between all these structures, which is the likely cause of any warning on its trajectory's energy.", "known_errors": ["Against 15 barriers of small molecules on Ru, Rh, Ir and NiAl, derived from measurements (three are those of functionals that match molecular beams, one of them RPBE), the mean absolute error was 0.41 eV (46% of the mean size) in rev-vdW-DF2, 0.50 (55%) in r²SCAN+rVV10, 0.35 (39%) in optB88-vdW and 0.16 (18%) in RPBE. On average rev-vdW-DF2 put the 7 from the gas 0.56 eV (77%) too low, the 5 splittings on the surface 0.29 eV (31%) too low and the 3 recombinations 0.28 eV (22%) too high. In rev-vdW-DF2, 29 differences between them of over 0.2 eV (0.87 on average) were 58% off, and 86% had the right sign. So rev-vdW-DF2 missed our pass mark (0.2 eV and 25%, with differences under 50% off and 85% right in sign). RPBE met it. Trends between faces are barely tested. No measured case had a halogen, a precursor or a large ligand, or was on Mo or a silicide.", "In all 26 whole reactions that were checked against tabulated enthalpies (of metal halides, carbonyls and RuO₄), all four methods put the way from the gaseous precursor to the film too far uphill, by a mean 1.6 to 1.9 eV a molecule (47% to 57% of the mean size). Their spread doesn't show this error, and how it's shared among the steps is unknown.", "A random 162 steps were searched again on PET-MAD alone, about three times as hard and from another seed. In rev-vdW-DF2 its top was over 0.1 eV lower (about 14% of a typical barrier) in 24, and that much higher in 11. Only 10 of the lower ones were converged saddles that lead to the products, and those were at most 0.5 eV lower.", "As a test of the program alone, VASP made r²SCAN+rVV10 single points on the same structures for 1099 steps of smaller fragments without spin. Its barriers differed from our DFT code's by a mean 0.004 eV (0.6% of their mean size), and by at most 0.03."], "outcome": "On the lowest proposed path DFT couldn't converge this step's saddle, so the barrier is only an estimate, which may be too high or too low. The top is no stationary point: DFT relaxed it with its reacting coordinates held where PET-MAD's path was highest, and with springs on any other bond within the adsorbate that was about to part. ", "reaction_energy_eV": {"rev-vdW-DF2": -0.77, "r²SCAN+rVV10": -1.06, "optB88-vdW": -0.93, "RPBE": -0.98, "range": "0.29 eV, 31% of their mean size (0.29 eV without RPBE)", "signs": "agree"}, "in_rev-vdW-DF2": {"apart": {"Hf(N(CH3)2)3(NH2)(Cp)*": "Hf to 4 Hf and 1 N; N to 1 Hf (×4)", "Hf(N(CH3)2)3Cp(NH)*": "Hf to 4 Hf and 1 N; N to 1 Hf (×4)", "H*": "H to 1 Hf"}, "at_the_top": {"bonds_to_the_slab_Å": {"Hf1–N(s)": [2.39], "Hf1–Hf(s)": [3.39, 3.48, 3.51, 3.61], "N6–Hf(s)": [2.27], "N15–Hf(s)": [2.33], "N24–Hf(s)": [2.28], "N39–Hf(s)": [2.18], "H40–N(s)": [1.23], "H40–Hf(s)": [2.12]}, "own_bonds_Å": {"Hf1–N6": 2.68, "C2–N6": 1.46, "N6–C7": 1.47, "Hf1–N15": 2.39, "C11–N15": 1.47, "N15–C16": 1.47, "Hf1–N24": 2.56, "C20–N24": 1.47, "N24–C25": 1.46, "Hf1–C29": 2.58, "Hf1–C31": 2.56, "C29–C31": 1.42, "Hf1–C33": 2.58, "C31–C33": 1.42, "Hf1–C35": 2.62, "C33–C35": 1.41, "Hf1–C37": 2.62, "C29–C37": 1.41, "C35–C37": 1.41, "Hf1–N39": 2.08}, "bader_charge_e": -1.08, "bader_charges_e": {"Hf1": 2.26, "C2": 0.33, "N6": -1.17, "C7": 0.31, "C11": 0.28, "N15": -1.17, "C16": 0.3, "C20": 0.31, "N24": -1.19, "C25": 0.32, "C29": -0.15, "C31": -0.15, "C33": -0.14, "C35": -0.12, "C37": -0.13, "N39": -1.4}, "work_function_eV": {"clean": 2.87, "with_it": 2.73}, "d_band_centre_of_the_bonded_atoms_when_clean_eV": 1.44, "largest_move_of_a_slab_atom_Å": 0.25, "wavenumbers_cm-1": "1080i 49 63 70 79 92 97 114 120 140 154 159 179 187 190 203 218 229 236 241 248 262 271 274 281 286 301 330 336 352 374 412 430 456 466 493 500 516 532 572 590 594 639 770 790 798 804 836 839 879 890 894 895 903 999 1006 1008 1014 1018 1052 1054 1055 1062 1065 1071 1076 1079 1106 1107 1113 1118 1144 1175 1179 1181 1251 1348 1360 1363 1374 1378 1379 1383 1386 1403 1412 1417 1422 1427 1431 1438 1441 1442 1444 1449 1450 1451 1487 1510 2635 2692 2751 2813 2855 2855 2881 2883 2887 2891 2894 2896 2924 2948 3033 3056 3089 3140 3150 3160 3162 3172 3184 3379"}}, "notes": ["Whatever has over nine atoms other than H is in a wider cell than the rest. Each energy is taken against its own cell's clean slab."], "run_times": ["a search for a fragment's poses with the learned potential PET-MAD (161 atoms): 2,799 s on 16 vCPUs (Intel Xeon).", "a search for a step's saddles with the learned potential PET-MAD (161 atoms): 2,192 s on 16 vCPUs (Intel Xeon).", "rev-vdW-DF2 search for a saddle and its ends in our DFT code, with the learned potential PET-MAD choosing the steps (161 atoms): 16,611 s on 16 vCPUs (Intel Xeon).", "rev-vdW-DF2 relaxation of a slab in our DFT code (120 atoms): 125 s on 16 vCPUs (AMD EPYC).", "a run of our DFT code that needed more memory, 2 runs (120 to 161 atoms): 269 to 1,107 s each on 16 vCPUs (Intel Xeon).", "rev-vdW-DF2 single point on a slab in our DFT code, with a search for lower electronic states, 2 runs (120 to 161 atoms): 531 to 928 s each on 32 vCPUs (AMD EPYC).", "r²SCAN+rVV10 single point on a slab in our DFT code, with a search for lower electronic states, 2 runs (120 to 161 atoms): 899 to 1,073 s each on 16 vCPUs (Intel Xeon).", "optB88-vdW single point on a slab in our DFT code, with a search for lower electronic states, 2 runs (120 to 161 atoms): 200 to 219 s each on 16 vCPUs (AMD EPYC).", "RPBE single point on a slab in our DFT code, with a search for lower electronic states, 2 runs (120 to 161 atoms): 162 to 370 s each on 16 vCPUs (AMD EPYC, Intel Xeon).", "rev-vdW-DF2 single point on a slab in our DFT code, with a search for lower electronic states (120 atoms): 70 s on 16 vCPUs (AMD EPYC).", "searches for saddles and their ends with a learned potential, and not DFT (161 atoms): 19 s on one shared H100.", "rev-vdW-DF2 force constants of an adsorbate by finite differences in our DFT code, 7 runs (161 atoms): 1,657 to 6,290 s each on 16 vCPUs (AMD EPYC, Intel Xeon)."]}